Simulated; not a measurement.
{"formula": "NaZnSb", "space_group": "P4/nmm", "property": "relaxed structure and formation energy", "method": {"name": "r²SCAN", "program": "dft", "known_error": "On compounds other than oxides and halides in our tests, it missed measured formation enthalpies by 0.06 eV per atom and volumes by 1.6% on average. Its competing phases and elements may have used one too. Put on one zero, their energies agreed within 0.13 meV per atom in nine of ten, but about one magnetic run in fifty ended in another state."}, "notes": ["A learned potential took the relaxation's first steps, and DFT finished it. No distortion of lower symmetry was looked for, except any that an order of spins or orbitals brings, so the crystal may be unstable against one.", "The values with spin–orbit coupling rest on a further run, with no atom moved. All the others leave it out.", "The hull is built from a list of measured and predicted phases of these elements, in the same method. Most of those were relaxed by a learned potential and then loosely by DFT, which in a few left the potential's cell as it was.", "The states at the Fermi level are averaged over about 0.1 eV.", "The formation energy is relative to bcc Na, hcp Zn and rhombohedral Sb.", "A real form can lie above another if it is made at high pressure or temperature. DFT can also misrank two forms, as r²SCAN puts rutile above anatase, and hcp Co above bcc."], "values": {"formation_energy_eV_per_atom": -0.41, "energy_above_hull_meV_per_atom": 9, "cohesive_energy_eV_per_atom": 2.11, "band_gap_eV": 0.0, "states_at_fermi_level_per_eV_per_atom": 0.08, "unenhanced_sommerfeld_coefficient_mJ_per_K2_per_mol_of_atoms": 0.19, "density_g_per_cm3": 4.8, "volume_Å3_per_atom": 24.23, "magnetic_order": "none", "formation_energy_with_spin_orbit_eV_per_atom": -0.41, "band_gap_with_spin_orbit_eV": 0.0, "states_at_fermi_level_with_spin_orbit_per_eV_per_atom": 0.08, "dimensions_of_bonding": 3, "is_polar": false, "nearest_neighbours_Å": {"Zn–Sb": 2.76, "Na–Sb": 3.23}, "neighbours": {"Na": "5 Sb (1 at 3.23 and 4 at 3.25 Å), 4 Zn at 3.38 Å and 4 Na at 3.90 Å", "Zn": "4 Sb at 2.76 Å, 4 Zn at 3.13 Å and 4 Na at 3.38 Å", "Sb": "4 Zn at 2.76 Å and 5 Na (1 at 3.23 and 4 at 3.25 Å)"}, "lowest_mixture_of_other_formulas": [{"formula": "Na3Zn2Sb3", "space_group": "Cmcm", "share_of_atoms": 0.856, "formation_energy_eV_per_atom": -0.397, "structure_is_from": "Alexandria"}, {"formula": "NaZn13", "space_group": "Fm-3c", "share_of_atoms": 0.115, "formation_energy_eV_per_atom": -0.091, "structure_is_from": "the Materials Project"}, {"formula": "NaZn3Sb3", "space_group": "C2/m", "share_of_atoms": 0.029, "formation_energy_eV_per_atom": -0.226, "structure_is_from": "OQMD"}], "energy_above_that_mixture_meV_per_atom": -54}, "measured": ["Measured at an unlisted temperature: a = 4.440 Å and c = 7.490 Å (Zeitschrift für Naturforschung B 33, 370, 1978; COD 7221369). The relaxed volume is 1.5% smaller. In the measured cell, the relaxed fractional coordinates put every atom within 0.03 Å of its measured place.", "The measured mean linear thermal expansion is 31.9 × 10⁻⁶/K, from 298 to 868 K, by synchrotron x-ray diffraction, on a powder (Gvozdetskyi et al., Materials, 2018).", "Measured: volume 24.61 Å³/atom (diffraction)."], "structure": {"origin_choice": 2, "cell": {"a": 4.42, "c": 7.443}, "sites": [["Na", "2c", 0.25, 0.25, 0.3434], ["Zn", "2a", 0.75, 0.25, 0], ["Sb", "2c", 0.25, 0.25, 0.7778]], "relaxed_in": "r²SCAN", "before_relaxation": {"source": "a measured one from the Crystallography Open Database", "space_group": "P4/nmm", "origin_choice": 2, "cell": {"a": 4.44, "c": 7.49}, "sites": [["Na", "2c", 0.25, 0.25, 0.347], ["Zn", "2a", 0.75, 0.25, 0], ["Sb", "2c", 0.25, 0.25, 0.779]]}}, "notes_on_the_results": {"notes": ["The crystal lies 9 meV per atom above another structure of this formula, one built by analogy with a form of NaCdSb, in space group Pnma. That structure has a formation energy of −0.419 eV per atom and 23.4 Å³ per atom, and is listed with 12 atoms in its primitive cell. On its own mesh of k-points, that structure's gap is 0.6 eV in r²SCAN (a full calculation, which looks between those k-points, may find it up to 1 eV narrower, or closed).", "The relaxed crystal is itself among the listed phases, one from the Materials Project, and the Materials Project or the COD lists a sample in its space group.", "No lower state came from starting with parallel spins.", "It has no gap, as the valence and conduction bands overlap, by at least 0.25 eV.", "With spin–orbit coupling it has no gap, as the valence and conduction bands overlap by at least 0.11 eV. Without it there is none, as they overlap by at least 0.25 eV. The two overlaps come from different k-points, so a change in them needn't all be the coupling's."]}, "run_times": {"relaxation_and_ground_state": ["r²SCAN single point, 5 runs (6 atoms): from 7 s (216 k-points, light settings) to 12 s (640 k-points) on 4 vCPUs (AMD EPYC), summing to 48 s.", "r²SCAN relaxation (6 atoms, 294 k-points, 5 steps): 15 s on 4 vCPUs (AMD EPYC).", "r²SCAN single point with band energies, 2 runs (6 atoms, 294 k-points): 8 s (bands at 13 k-points) and 14 s (bands at 160 k-points) on 4 vCPUs (AMD EPYC).", "r²SCAN single point with band energies (6 atoms, 294 k-points, bands at 450 k-points): 9 s on 16 vCPUs (AMD EPYC).", "r²SCAN single point with density of states (6 atoms, 128 k-points, 1,024-point k-mesh for the density of states): 12 s on 4 vCPUs (AMD EPYC).", "r²SCAN+SOC single point with density of states (6 atoms, 128 k-points, 1,024-point k-mesh for the density of states): 10 s on 16 vCPUs (AMD EPYC).", "r²SCAN+SOC single point with band energies (6 atoms, 128 k-points, bands at 12 k-points): 17 s on 4 vCPUs (AMD EPYC).", "Together these used 13 vCPU-minutes."]}}